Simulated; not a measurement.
{"formula": "Ag2InF6", "space_group": "P4_2/mnm", "property": "electric field gradients and quadrupole couplings", "method": {"name": "r²SCAN", "program": "dft", "known_error": "In our tests on 74 crystals, none a known magnet or with a U, 83 quadrupole couplings lay typically 10% from the measured ones, but small ones can be far off, and in four salts with nearly degenerate d orbitals Fe's Mössbauer splittings were mostly 1.6 to 3 times too large."}, "notes": ["The gradients are for atoms at rest. Vzz is the tensor's principal value of largest size. A coupling is the size of eQVzz/h, for the isotope's tabulated quadrupole moment Q (Stone, IAEA, INDC(NDS)-0833, 2021). A site's number counts its element's sites in the structure's order.", "Spin–orbit coupling is left out, which can move the gradients at and beside In. In our tests it moved some heavy elements' by next to nothing, and Bi's in Bi₂Se₃ by over half.", "The gradients are those of the magnetic state, whose order, uneven filling of the orbitals or slight distortion can give a site a gradient or an asymmetry that the structure's symmetry forbids. Where it makes a site's atoms differ, the largest is given. An NQR line leaves out the hyperfine field of that order, which would split it.", "The remaining notes are on the crystal's structure and ground state.", "Without a U, r²SCAN can turn an insulating oxide or halide with moments into a metal.", "r²SCAN can give a metal moments that are too large, or that the real one lacks, and can choose the wrong order."], "caution": "Some of these results are doubtful; see the notes after them.", "values": {"sites": {"Ag": {"Vzz_1e21_V_per_m2": 10.9, "asymmetry": 0.13}, "In": {"Vzz_1e21_V_per_m2": 6.63, "asymmetry": 0.77, "Vzz_axis": "at right angles to c", "isotope": "115In", "quadrupole_coupling_size_MHz": 124, "highest_NQR_line_MHz": 19.6}, "F1": {"Vzz_1e21_V_per_m2": 8.71, "asymmetry": 0.8}, "F2": {"Vzz_1e21_V_per_m2": -8.88, "asymmetry": 0.99}}}, "structure": {"cell": {"a": 5.043, "c": 10.711}, "sites": [["Ag", "4e", 0, 0, 0.3343], ["In", "2a", 0, 0, 0], ["F", "4f", 0.2874, 0.2874, 0], ["F", "8j", 0.308, 0.308, 0.3498]], "relaxed_in": "r²SCAN", "starting_structure": "a calculated one from the Alexandria database"}, "ground_state": {"method": "r²SCAN", "program": "dft", "energy_above_hull_meV_per_atom": 27, "magnetic_order": "ferromagnetic"}, "notes_on_the_results": {"notes": ["By Löwdin's projections, In's p orbital along the axis of Vzz holds 0.31 electrons, and the two across it 0.33 each on average. These counts move charge from anions to cations, so they compare only between sites with like neighbours, and to about 0.03 electron. In our tests an imbalance of under 0.2 electron followed the gradient poorly.", "At Ag, F1 and F2, a coarser mesh of k-points may change the gradient by up to a quarter, or by 0.04 × 10²¹ V/m² where it is small.", "Where the asymmetry is near 1, Vzz's sign and axis say little."]}, "run_times": {"this_property": ["r²SCAN single point with electric field gradients, 2 runs (18 atoms, spin-polarised): 23 s (300 k-points) and 35 s (648 k-points) on 16 vCPUs (AMD EPYC).", "r²SCAN single point (18 atoms, 384 k-points, spin-polarised): 35 s on 16 vCPUs (AMD EPYC).", "Together these used 25 vCPU-minutes."]}}